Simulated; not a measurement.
{"formula": "CuNi2(SeO3)2Cl2", "space_group": "C2/m", "property": "refractive index and optical absorption", "method": {"name": "r²SCAN+U+rVV10 by independent particles, moved to HSE06's gap, without excitons, local fields, phonons or spin–orbit coupling", "program": "dft", "known_error": "We have no test on magnets, and in our tests on 54 other crystals with direct gaps over 1.2 eV, it missed the refractive index measured below the gap by 3% on average."}, "notes": ["The onsets share the error of HSE06's gap. In our tests on 44 magnetic insulators of 3d metals, HSE06 missed the measured gap, mostly an edge of absorption, by 0.7 eV on average, and was usually too wide.", "The remaining notes are on the crystal's structure and ground state.", "r²SCAN binds monovalent Cu in oxides too weakly against divalent Cu and the metal, by about 0.1 eV for each Cu atom in our test against measurement. So it makes Cu₂O unstable against CuO and Cu, though the real one is stable.", "r²SCAN+U+rVV10 can choose the wrong magnetic order, or give one to a crystal that really has none."], "caution": "Some of these results are doubtful; see the notes after them.", "structure": {"cell": {"a": 9.229, "b": 6.391, "c": 6.921, "beta": 116.04}, "sites": [["Cu", "2a", 0, 0, 0], ["Ni", "4i", 0.4737, 0, 0.2197], ["Se", "4i", 0.1458, 0, 0.7235], ["Cl", "4i", 0.3084, 0, 0.4013], ["O", "4i", 0.3458, 0, 0.8857], ["O", "8j", 0.0671, 0.1869, 0.833]], "relaxed_in": "r²SCAN+U+rVV10 (U = 2.4 eV on Ni)", "starting_structure": "a calculated one from the Open Quantum Materials Database"}, "values": {"refractive_index_at_long_wavelengths": 1.96, "electronic_permittivity": 3.85, "refractive_index_at_589_nm": 2.01, "refractive_index_at_589_nm_by_polarisation": {"at 50° from c": 1.95, "along b": 1.97, "at 24° from a": 2.1}, "birefringence_at_long_wavelengths": 0.132, "birefringence_at_589_nm": 0.151, "abbe_number": 28, "onset_of_direct_absorption_at_1_per_μm_eV": 3.97, "onset_above_band_gap_eV": 0.44, "onset_of_direct_absorption_at_10_per_μm_eV": 4.2, "direct_absorption_at_589_nm_per_μm": 0, "efficiency_of_an_ideal_solar_cell_0.5_μm_thick_by_direct_absorption_percent": 0.1}, "ground_state": {"method": "r²SCAN+U+rVV10", "program": "dft", "energy_above_hull_meV_per_atom": 28, "magnetic_order": "antiferromagnetic"}, "notes_on_the_results": {"notes": ["Every transition is moved up by 1.97 eV, which makes the least direct gap 3.62 eV, as in HSE06. The band gap in HSE06 is 3.53 eV, and without phonons nothing is absorbed between the two.", "The transition across r²SCAN+U+rVV10's least direct gap is forbidden or nearly so: its Kane energy 2|p|²/m is under 0.01 eV. No transition at that point up to 3.0 eV higher has a mean Kane energy of 1 eV.", "Direct absorption that is under 1 per μm, but can still matter in a thick piece, begins at the least direct gap of 3.62 eV.", "Some polarisation reaches 1 per μm at 3.95 eV, and at 4.60 eV all of them do, a spread of 0.65 eV. The first polarisation lies at 22° from c and the last at 37° from a, 79° apart.", "Up to 11 eV, the mean ε₂, smoothed by 0.1 eV, has peaks of 1.0 at 4.3 eV, 1.5 at 4.9 eV, 4.1 at 7.8 eV and 4.0 at 10.2 eV.", "The shift exceeds the gap that it corrects, so the strength of the absorption near the edge is uncertain. Where that absorption is strong, the index is uncertain too, even at long wavelengths. In a magnet one shift for all transitions is crude, and those within an ion's own shell, which colour many such crystals, are missing.", "The remaining notes are on the crystal's structure and ground state.", "The crystal's strongest bonds, judged by their lengths, formed layers before its relaxation, and now form a three-dimensional network.", "The crystal has moments on Cu, which has no U, and in our tests on such compounds the gap in r²SCAN+U+rVV10 was typically a third of HSE06's."]}, "run_times": {"this_property": ["HSE06 single point with band energies (26 atoms, 24 k-points, bands at 4 k-points, spin-polarised): 49 s on 16 vCPUs (AMD EPYC).", "r²SCAN+U+rVV10 single point with independent-particle optics (26 atoms, 96 k-points, 48-point k-mesh for the optics, 236 bands, k·p interpolation between the k-points, spin-polarised): 2.3 min on 16 vCPUs (Intel Xeon).", "r²SCAN+U+rVV10 single point with independent-particle optics (26 atoms, 96 k-points, 1 k-point for the optics, 58 empty bands, spin-polarised): 95 s on 16 vCPUs (Intel Xeon).", "Together these used 75 vCPU-minutes."]}}